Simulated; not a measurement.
{"material": "amorphous Zn₆₀Sn₄₀ oxide", "nominal_atomic_percent": {"O": 58.33, "Sn": 16.67, "Zn": 25.0}, "how_its_cells_were_made": "The learned potential PET-MAD-S 1.6 cooled 6 melts of about 102 atoms (starting temperature 3100 to 3500 K) at 68 to 77 K/ps, with its pressure corrected to DFT's, to 45% of their starting temperature, and then to 300 K in a few ps. VASP, in r²SCAN+rVV10 without spin, then relaxed each glass's atoms and volume at 0 K. Springs kept the hot anions from pairing. So fast a quench leaves more disorder than a real glass has, and the composition may really crystallise or unmix.", "cell": "Number 6 of 6. One cell's values scatter about the glass's.", "atoms_in_the_cell": {"O": 60, "Sn": 17, "Zn": 26}, "structure": {"method": "A learned potential's quench, last relaxed in r²SCAN+rVV10 by our DFT code.", "cubic_cell_side_angstrom": 10.794, "positions_angstrom": {"O": [[1.27, 0.35, 8.63], [6.56, 7.08, 7.71], [10.46, 7.94, 4.52], [6.78, 10.57, 7.39], [8.91, 2.17, 7.33], [0.55, 3.09, 8.08], [7.27, 6.78, 0.14], [6.78, 4.06, 7.54], [2.57, 8.56, 9.03], [6.56, 3.16, 3.44], [0.78, 10.74, 1.2], [1.53, 6.2, 6.41], [1.63, 9.27, 6.18], [5.62, 7.48, 3.81], [7.2, 3.47, 0.45], [10.23, 4.07, 0.68], [9.21, 10.62, 4.04], [0.98, 5.94, 9.6], [4.96, 5.65, 1.76], [2.89, 4.05, 7.62], [9.22, 3.19, 4.37], [7.44, 5.86, 5.53], [2.66, 8.19, 3.37], [9.89, 4.94, 6.66], [3.43, 10.53, 1.36], [9.69, 1.48, 9.98], [4.22, 2.52, 1.98], [4.57, 5.61, 6.25], [6.41, 0.03, 3.59], [9.77, 6.78, 0.73], [4.75, 5.62, 9.53], [1.3, 10.59, 3.86], [6.51, 1.66, 5.68], [7.0, 1.32, 9.44], [8.98, 1.89, 2.11], [8.59, 10.36, 0.9], [3.53, 3.13, 4.79], [8.02, 5.43, 2.46], [3.83, 0.49, 4.2], [1.98, 7.4, 0.81], [5.97, 0.84, 0.78], [2.95, 1.06, 6.7], [2.77, 5.49, 3.78], [10.18, 8.95, 9.86], [9.23, 7.31, 7.53], [4.22, 10.65, 9.1], [8.11, 8.16, 2.31], [2.86, 2.18, 10.24], [4.46, 9.06, 6.2], [9.67, 9.98, 6.97], [0.29, 1.18, 5.83], [2.48, 4.73, 0.89], [0.19, 5.61, 2.82], [8.81, 4.85, 9.27], [4.91, 2.48, 8.33], [7.25, 8.73, 5.57], [4.74, 7.97, 0.13], [1.19, 3.49, 5.28], [1.45, 2.43, 2.78], [7.4, 8.95, 9.44]], "Sn": [[8.4, 5.1, 0.46], [3.65, 6.28, 0.3], [8.15, 5.58, 7.47], [10.72, 9.97, 5.23], [7.97, 1.47, 0.4], [0.71, 5.71, 0.82], [4.85, 4.47, 7.97], [2.06, 1.59, 4.69], [5.86, 7.22, 5.76], [2.86, 9.93, 7.62], [8.05, 8.94, 7.45], [10.23, 3.04, 6.08], [6.92, 1.95, 7.59], [8.62, 8.46, 0.27], [2.35, 2.12, 8.33], [4.87, 0.64, 2.44], [2.71, 4.79, 5.64]], "Zn": [[9.42, 6.83, 2.94], [0.94, 5.09, 7.96], [2.12, 1.47, 1.12], [7.72, 9.36, 3.72], [4.77, 1.69, 10.21], [10.37, 3.3, 2.66], [5.76, 3.77, 1.77], [1.28, 6.9, 3.83], [10.04, 3.31, 9.54], [0.1, 10.7, 10.23], [10.54, 6.88, 6.15], [6.09, 10.35, 9.25], [10.0, 0.19, 2.28], [7.75, 4.53, 4.18], [5.82, 10.49, 5.59], [1.91, 9.48, 2.15], [5.28, 2.69, 4.74], [5.98, 7.33, 9.57], [4.0, 6.8, 3.16], [0.88, 7.85, 9.54], [3.55, 9.43, 10.53], [3.09, 9.42, 4.77], [6.58, 6.84, 2.15], [2.87, 3.85, 2.62], [10.18, 0.78, 7.95], [7.91, 1.62, 3.85]]}}, "density": {"method": "The volume that VASP's r²SCAN+rVV10 gave after the learned potential's quench.", "known_error": "It was 4% from the measured density (root mean square) in 45 oxide glasses and dense films.", "g_per_cm3": 6.18}, "thermal_conductivity": {"method": "Calculated by the harmonic theory of Allen and Feldman, in r²SCAN+rVV10 without spin, by our plane-wave PAW DFT code. That relaxed the cell's atoms again at its volume, to 0.003 eV/Å, and found its force constants by perturbation theory, at 500 eV and Γ. They were interpolated to 4×4×4 wavevectors, with the long-ranged forces of the Born charges. A mode's diffusivity sums its couplings to the others by the heat flux, and we gave that sum's delta function a Gaussian's standard deviation of 0.97 meV, which is four spacings of the lower half of the modes. The modes have Bose–Einstein statistics, and the structure is frozen at every temperature. Anharmonicity, the long free paths of sound waves, any electrons' heat and a film's interfaces are left out.", "known_error": "It usually reads low, and it failed its check on films. For about 55 bulk oxide glasses at room temperature, it gave a median 0.8 of the measured value, and 0.65 to 1.1 for eight in ten. About a quarter of those were measured as diffusivities, which we multiplied by our own heat capacities. For 19 oxide and nitride films the median was 0.8 too, but that range was 0.5 to 1.6, and it predicted the changes between one laboratory's films no better than assuming none. In–Zn and In–Ga–Zn oxides read 0.45 to 0.75, and no oxide of Hf or Zr could be checked. Other temperatures are nearly unchecked, and the cold values can be much lower still, as Si₃N₄'s was at 100 K.", "at_300_k_w_per_m_k": 0.86, "along_x_y_and_z_at_300_k_w_per_m_k": [0.918, 0.822, 0.84], "by_temperature_w_per_m_k": {"100 K": 0.489, "150 K": 0.641, "200 K": 0.744, "250 K": 0.813, "300 K": 0.86, "400 K": 0.916, "500 K": 0.947, "600 K": 0.965}}, "dielectric_response": {"method": "Perturbation theory in r²SCAN+rVV10 by our DFT code, on a shifted 2×2×2 mesh, with the ions' part from the harmonic modes at Γ. One soft mode can dominate that part in a cell.", "known_error": "These weren't themselves checked against measurements. In 356 oxide cells both constants were a median 2% above those of a method in VASP, whose static constant erred by about 25% against measured oxides. That one was 1.6 to 1.8 times too high for five of nine films with much La or Zr, and only 0.4 to 0.6 of the four highest measured constants, those of Nb₂O₅, SrTa₂O₆, LaLuO₃ and a bismuth borate.", "electronic_dielectric_constant": 4.29, "static_dielectric_constant": 17.4, "mean_born_charges_e": {"O": -2.08, "Sn": 4.04, "Zn": 2.17}}, "run_times": ["r²SCAN+rVV10 relaxation, perturbation theory with a field and Allen–Feldman sums in our DFT code (103 atoms): 698 s on 16 vCPUs (AMD EPYC)."]}